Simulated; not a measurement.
{"formula": "Ca2Pd4Sn3Sb", "space_group": "P-4m2", "property": "Bader charges", "method": {"name": "r²SCAN, with Bader's analysis of the density", "program": "our DFT code", "known_error": "In our tests on over 100 crystals, our DFT code's and VASP's mean charges of an element differed by 0.01 e in the median, and by about 0.3 e at most, in perchlorates, where our DFT code's match a calculation with all the electrons."}, "notes": ["Sites are numbered by element in the order of the structure's list, and are given only where an element's atoms differ by 0.05 e or more.", "A Bader charge is not an oxidation state: in a salt it's usually smaller, and in an alloy it also counts how the atoms share the space.", "Our own script averages the atoms' charges, and gives any maximum of the density on a bond between two like atoms of a non-metal or metalloid to those atoms.", "Electrons between the atoms, as in an electride, count as an atom's unless the density has a maximum there.", "The values leave out spin–orbit coupling."], "structure": {"cell": {"a": 4.581, "c": 10.731}, "sites": [["Ca", "2g", 0, 0.5, 0.2427], ["Pd", "1a", 0, 0, 0], ["Pd", "1b", 0.5, 0.5, 0], ["Pd", "2g", 0, 0.5, 0.6334], ["Sn", "1c", 0.5, 0.5, 0.5], ["Sn", "2g", 0, 0.5, 0.8764], ["Sb", "1d", 0, 0, 0.5]], "relaxed_in": "r²SCAN", "starting_structure": "a calculated one from the Alexandria database"}, "values": {"mean_charges_e": {"Ca": 1.47, "Pd": -0.86, "Sn": 0.2, "Sb": -0.08}, "charges_of_unlike_sites_e": {"Pd1": -0.8, "Pd2": -0.79, "Pd3": -0.93, "Sn1": 0.25, "Sn2": 0.17}, "mean_basin_volumes_Å3": {"Ca": 15.3, "Pd": 24.0, "Sn": 24.1, "Sb": 26.4}}, "ground_state": {"method": "r²SCAN", "program": "our DFT code", "energy_above_hull_meV_per_atom": 65, "magnetic_order": "none"}, "run_times": {"this_property": ["Our DFT code, r²SCAN single point with Bader charges (10 atoms, 384 k-points): 43 s on 4 vCPUs (Intel Xeon)."]}}